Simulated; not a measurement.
{"formula": "Sr3NbV2O9", "space_group": "P2", "property": "band gap", "method": {"name": "HSE06, without phonons or spin–orbit coupling", "program": "dft", "known_error": "In our tests on seven magnetic oxides of Ti or V, HSE06's gap was 0.9 to 2.2 eV wider than the measured one."}, "notes": ["Whether the gap is direct is judged in the zone of the magnetic cell, which is twice as large as the crystal's primitive cell and folds its bands.", "HSE06 can hold up moments and open a false gap in a compound that is really a metal, as many with one d electron or a mixed valence are.", "The remaining notes are on the crystal's structure and ground state.", "r²SCAN+U can choose the wrong magnetic order, or give one to a crystal that really has none.", "With a U, an order of the d orbitals can distort a crystal far more than it really does."], "values": {"band_gap_eV": 1.72, "gap_type": "direct", "least_direct_gap_eV": 1.72, "sizes_of_the_largest_moments_within_atomic_spheres_μB": {"V": 1.37}}, "structure": {"cell": {"a": 6.806, "b": 5.552, "c": 9.617, "beta": 90.1}, "sites": [["Sr", "1a", 0, 0, 0], ["Sr", "1b", 0, 0.4843, 0.5], ["Sr", "2e", 0.3281, 0.4897, 0.1663], ["Sr", "2e", 0.3305, 0.9942, 0.6654], ["Nb", "1c", 0.5, 0.9928, 0], ["Nb", "1d", 0.5, 0.4908, 0.5], ["V", "2e", 0.1538, 0.497, 0.8311], ["V", "2e", 0.156, 0.9899, 0.3343], ["O", "1a", 0, 0.4844, 0], ["O", "1b", 0, 0.9839, 0.5], ["O", "2e", 0.0045, 0.2366, 0.752], ["O", "2e", 0.0079, 0.73, 0.7531], ["O", "2e", 0.3297, 0.9933, 0.1663], ["O", "2e", 0.331, 0.2432, 0.417], ["O", "2e", 0.3314, 0.4924, 0.667], ["O", "2e", 0.3315, 0.7457, 0.9164], ["O", "2e", 0.3327, 0.7433, 0.4136], ["O", "2e", 0.3348, 0.2522, 0.9146]], "relaxed_in": "r²SCAN+U (U = 1 eV on V)", "starting_structure": "a calculated one from the Alexandria database"}, "ground_state": {"method": "r²SCAN+U", "program": "dft", "energy_above_hull_meV_per_atom": 0, "band_gap_eV": 0.88, "magnetic_order": "antiferromagnetic"}, "notes_on_the_results": {"notes": ["The remaining notes are on the crystal's structure and ground state.", "The crystal's relaxation began in space group P-3m1 with 15 atoms in the primitive cell, and didn't keep that symmetry.", "Against the structure on which the magnetic orders were first compared, the lowest one's relaxation shifts atoms by up to 0.06 Å."]}, "run_times": {"this_property": ["HSE06 single point with band energies (60 atoms, 12 k-points, bands at 6 k-points, spin-polarised): 8.6 min on 32 vCPUs (Intel Xeon)."]}}